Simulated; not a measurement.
{"formula": "LiAgSO4", "space_group": "I-4", "property": "effective masses", "method": {"name": "r²SCAN without spin–orbit coupling or phonons, as the bare bands' conductivity masses, averaged over each edge's carriers at 300 K", "program": "The DFT code and BoltzTraP2 26.3.1", "known_error": "We have no test on bands as narrow as its holes', whose masses depend strongly on the functional, and whose real carriers often hop as small polarons, while in our tests the electrons' masses of 12 semiconductors were 8% off HSE06's."}, "notes": ["A carrier's mass is the harmonic mean over directions.", "The distance to the next band is the least at one k-point, among the states within 0.1 eV of the edge.", "Coordinates of k are in the reciprocal axes of the conventional cell.", "The remaining notes are on the crystal's structure and ground state.", "r²SCAN puts Cu's and Ag's filled d levels too high, so such a compound's gap is typically 0.8 to 1.5 eV too narrow, and can close."], "values": {"electron_mass_mₑ": 0.63, "electron_masses_by_direction_mₑ": {"in the ab plane": 0.64, "along c": 0.62}, "electron_density_of_states_mass_mₑ": 0.62, "effective_density_of_conduction_states_at_300_K_per_cm3": 1.2e+19, "conduction_bottom_at": "Γ", "distance_to_the_next_conduction_band_eV": 4.44, "hole_mass_mₑ": 8.4, "hole_masses_by_direction_mₑ": {"in the ab plane": 12, "along c": 5.3}, "hole_density_of_states_mass_mₑ": 11, "effective_density_of_valence_states_at_300_K_per_cm3": 9.5e+20, "valence_top_at": "zone-boundary point k = (0, 0, 1)", "distance_to_the_next_valence_band_eV": 0.37}, "structure": {"cell": {"a": 5.1, "c": 7.489}, "sites": [["Li", "2a", 0, 0, 0], ["Ag", "2b", 0, 0, 0.5], ["S", "2c", 0, 0.5, 0.25], ["O", "8g", 0.1286, 0.2982, 0.1373]], "relaxed_in": "r²SCAN", "starting_structure": "a calculated one from the Alexandria database"}, "ground_state": {"method": "r²SCAN", "program": "dft", "energy_above_hull_meV_per_atom": 20, "magnetic_order": "none"}, "run_times": {"this_property": ["r²SCAN single point with band energies, 5 runs (7 atoms, 5×5×5 k-mesh): from 8 s (bands at 75 k-points) to 19 s (bands at 295 k-points) on 4 vCPUs (Intel Xeon), summing to 65 s.", "BoltzTraP2, band interpolation and Boltzmann transport (7 atoms, 3 bands, 408 irreducible k-points): 5 s on 4 vCPUs (AMD EPYC).", "Together these used 4.7 vCPU-minutes."]}}